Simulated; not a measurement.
{"material": "amorphous SiO₂/largely crystalline HfO₂ with an oxide layer of 75% Sn and 25% Ge", "family": "dipole layers between amorphous silica and largely crystalline hafnia", "design": {"dopant": "Sn", "codopant": "Ge", "share": 25}, "added_cations_1e14_per_cm2": {"Ge": 1.81, "Sn": 5.44}, "method": "Learned potentials made this structure. NEP89 quenched the two films, and PET-MAD relaxed them, and then, with every mass set to 25 u, melted the middle of the stack at 5000 K, held it at 3200 K for 4.5 ps, cooled it to 1400 K in 9 ps and then to 100 K, and relaxed it. r²SCAN at 500 eV (PAW, Γ point, dipole correction) then relaxed it for up to 12 steps, towards 0.12 eV/Å. Atoms tagged 0 stayed where the potentials put them, and those tagged 2 moved as one body. The undoped stacks' and crystalline oxides' values were calculated beforehand in the DFT code, with the same PAW files. A threshold shift is the vacuum step of a blank, which is the same stack with a layer of HfO₂, less this stack's.", "check_against_measurements": "This method missed its check: for six elements, differences between mean shifts were 0.32 V off, where 0.25 was allowed and predicting no change gives 0.44. That supports a large change's direction, and not its size. The other quantities are unchecked. No measured shift was compared for Ge. No measured shift was compared for Sn.", "limits": "There is no silicon channel, gate metal or fixed charge, and the layer was put at the interface by hand. The potentials have no explicit long-range electrostatics. PET-MAD's energies favour large dipoles more than r²SCAN's do, so it probably exaggerates differences between layers. The slab's free faces can set its gap. The melt's height is fixed by an assumed volume for each oxide, which the added thickness mostly repeats.", "note": "This is one small glass. Its step scatters from glass to glass by 0.6 to 1.2 V, depending on the layer, so only the mean of many is a prediction. A state's shares are as the DFT code divides it among the atoms, and another division would give other shares.", "zero_of_the_shifts": "The blank only adds HfO₂ to HfO₂, which should shift nothing, yet its vacuum step lies 0.26 ± 0.05 V from that of the stack with no layer, for an unknown cause. So the zero of these shifts is unsure by about that much, and those from the blank were mostly more negative than the measured ones.", "threshold_shift_of_all_cells_V": {"mean": 0.03, "standard_error": 0.074, "cells": 123, "mean_from_the_stack_with_no_layer": 0.295}, "r2SCAN": {"vacuum_step_hafnia_less_silica_eV": -0.59, "slab_gap_eV": 3.402, "highest_filled_state_shares": {"O": 0.95, "Si": 0.0, "Hf": 0.04, "Sn": 0.0, "Ge": 0.0}, "lowest_empty_state_shares": {"O": 0.61, "Si": 0.02, "Hf": 0.07, "Sn": 0.27, "Ge": 0.03}, "threshold_shift_V": -0.935, "largest_force_left_eV_per_angstrom": 0.065, "dopants": {"Ge": {"effective_coordination_number": 3.98, "oxygen_bond_angstrom": 1.761, "share_of_its_oxygens_on_Si": 0.25, "share_of_its_oxygens_on_Hf": 0.5}, "Sn": {"effective_coordination_number": 5.23, "oxygen_bond_angstrom": 2.043, "share_of_its_oxygens_on_Si": 0.23, "share_of_its_oxygens_on_Hf": 0.65}}, "Si_O_Si_bridges": 43, "oxygens_on_one_Si": 10, "O_O_bonds": 0}, "structure_from_the_learned_potentials": {"cell_angstrom": [10.5, 10.5, 29.0], "elements": "O Si Si O O O Si O O O O Si O Si Si O Si Si O O O Si Si O O O O O O O O O Si O O O Si Si O O O Si O O O O Si O Si O Si O O O O Si O O Si Si O O Si Si O O Si O Si O O O Hf O O Hf O O Hf O O O Hf Hf Hf O O Hf O O Hf O O Hf O O O Hf O O O O O O Hf Hf O O O O O O O O O O O Hf Hf O O O O O O Hf Hf O O Hf O O Hf Hf Hf O O O O Hf O Hf Hf Hf O O O O O Sn Sn Ge O O O Sn O O O Sn O O Sn O O Ge O Sn", "tags": "110111100111101011111011101101111001010000000011000001100111110010010000122122112221122122111222111111122111211212221221112122122211222221111221111111111111111111111111", "positions_angstrom": [[1.646, 2.8, 9.61], [1.651, 7.618, 10.37], [0.545, 3.571, 8.726], [8.72, 4.678, 15.0], [10.22, 4.38, 9.867], [7.598, 3.712, 12.621], [3.881, 3.618, 13.357], [4.433, 6.752, 5.139], [5.133, 9.379, 5.635], [0.552, 8.835, 9.995], [4.844, 5.512, 9.346], [9.88, 5.8, 10.512], [8.092, 10.28, 12.568], [8.955, 9.348, 6.776], [3.141, 9.817, 11.516], [5.259, 4.156, 5.195], [7.662, 6.99, 12.109], [6.882, 9.758, 11.557], [3.656, 6.324, 16.822], [8.854, 2.149, 14.277], [6.376, 5.992, 12.148], [8.358, 6.497, 8.029], [2.622, 0.94, 14.114], [5.026, 3.655, 12.169], [3.968, 1.523, 9.391], [4.256, 7.725, 7.576], [9.173, 6.707, 9.381], [8.828, 5.941, 11.697], [6.817, 6.023, 7.953], [4.22, 9.687, 10.266], [7.313, 8.24, 11.096], [5.647, 9.619, 12.587], [5.082, 0.298, 9.394], [9.848, 2.943, 7.752], [9.446, 10.3, 7.99], [1.247, 0.501, 14.774], [4.066, 5.213, 5.573], [2.361, 1.366, 9.67], [5.896, 3.523, 7.605], [5.955, 1.586, 5.68], [10.474, 4.151, 5.462], [6.244, 3.152, 6.059], [1.408, 8.662, 7.813], [2.59, 8.597, 5.572], [10.284, 9.016, 5.85], [8.441, 7.936, 7.349], [6.425, 4.387, 11.74], [1.441, 0.544, 8.612], [6.064, 0.06, 6.293], [7.864, 3.404, 5.873], [1.165, 8.214, 6.28], [2.559, 4.74, 5.125], [1.379, 4.453, 7.629], [10.225, 4.004, 12.944], [2.182, 0.56, 11.067], [1.242, 4.994, 6.077], [0.971, 6.608, 6.108], [2.58, 6.801, 9.292], [8.803, 3.653, 13.716], [0.48, 9.748, 8.63], [6.488, 0.238, 10.284], [6.775, 4.204, 10.103], [9.262, 3.897, 6.537], [3.867, 6.323, 8.366], [2.527, 8.328, 11.532], [5.434, 0.229, 7.793], [4.122, 8.143, 5.978], [0.755, 6.455, 11.089], [6.134, 4.733, 8.667], [9.126, 5.378, 7.179], [7.634, 10.082, 6.136], [3.843, 5.244, 7.172], [5.682, 0.222, 19.438], [5.531, 7.693, 22.058], [5.53, 10.416, 21.864], [2.961, 2.234, 18.752], [9.03, 7.692, 22.056], [7.282, 5.206, 23.819], [0.438, 3.712, 17.112], [7.313, 0.436, 17.536], [9.033, 10.416, 21.865], [0.28, 2.766, 23.869], [9.03, 3.914, 23.446], [7.826, 9.035, 17.181], [8.583, 5.22, 19.722], [3.78, 5.207, 23.819], [9.029, 2.442, 22.056], [0.75, 0.32, 16.743], [3.78, 8.015, 23.871], [7.28, 2.765, 23.875], [9.205, 0.121, 19.793], [1.332, 3.702, 18.907], [4.238, 8.24, 15.06], [9.032, 9.163, 23.448], [0.281, 8.015, 23.871], [0.281, 10.457, 23.822], [0.096, 1.32, 20.239], [2.121, 5.454, 19.647], [1.18, 7.026, 14.26], [9.854, 1.905, 16.875], [7.298, 6.634, 20.296], [8.799, 7.311, 17.899], [7.078, 9.124, 19.254], [0.28, 5.207, 23.819], [2.031, 3.913, 23.446], [5.125, 9.923, 14.466], [4.204, 6.215, 19.987], [1.072, 8.544, 16.821], [7.28, 10.456, 23.822], [4.547, 3.611, 14.826], [6.233, 1.069, 15.101], [9.032, 5.166, 21.862], [4.422, 9.032, 19.663], [2.031, 10.416, 21.864], [5.531, 5.167, 21.863], [5.531, 2.442, 22.059], [6.322, 6.098, 15.429], [5.531, 3.913, 23.446], [7.28, 6.578, 22.346], [5.876, 8.079, 17.328], [3.47, 3.775, 20.115], [1.981, 0.162, 18.415], [2.031, 2.441, 22.057], [0.107, 6.11, 20.14], [3.781, 2.766, 23.872], [3.78, 1.326, 22.347], [5.337, 4.414, 19.643], [7.281, 8.015, 23.873], [2.03, 5.167, 21.863], [2.031, 9.163, 23.447], [1.023, 5.923, 17.736], [3.293, 10.234, 13.123], [0.28, 6.577, 22.345], [5.532, 9.163, 23.448], [0.279, 1.327, 22.346], [2.03, 7.693, 22.055], [3.78, 10.457, 23.823], [3.771, 1.002, 20.239], [1.845, 2.166, 16.966], [2.362, 9.52, 19.95], [6.904, 3.078, 16.623], [7.28, 1.327, 22.348], [3.78, 6.578, 22.345], [5.751, 7.522, 19.275], [4.684, 1.053, 17.873], [2.842, 2.318, 13.294], [6.868, 9.015, 15.174], [9.06, 4.532, 17.834], [3.774, 0.823, 15.275], [8.071, 1.499, 15.96], [1.872, 6.821, 16.103], [8.246, 9.3, 14.039], [9.093, 9.999, 15.432], [7.225, 3.858, 20.038], [8.326, 7.648, 13.456], [5.009, 2.316, 16.272], [9.664, 9.882, 17.916], [7.341, 1.075, 20.236], [0.205, 9.083, 20.085], [7.492, 4.983, 16.577], [1.285, 4.653, 15.562], [2.144, 7.598, 19.293], [1.103, 5.168, 13.634], [2.93, 4.888, 13.03], [4.41, 3.49, 17.893], [5.051, 7.081, 16.076], [6.288, 5.612, 18.225], [0.174, 7.744, 18.553]]}, "structure_after_r2SCAN": {"cell_angstrom": [10.5, 10.5, 29.0], "elements": "O Si Si O O O Si O O O O Si O Si Si O Si Si O O O Si Si O O O O O O O O O Si O O O Si Si O O O Si O O O O Si O Si O Si O O O O Si O O Si Si O O Si Si O O Si O Si O O O Hf O O Hf O O Hf O O O Hf Hf Hf O O Hf O O Hf O O Hf O O O Hf O O O O O O Hf Hf O O O O O O O O O O O Hf Hf O O O O O O Hf Hf O O Hf O O Hf Hf Hf O O O O Hf O Hf Hf Hf O O O O O Sn Sn Ge O O O Sn O O O Sn O O Sn O O Ge O Sn", "tags": "110111100111101011111011101101111001010000000011000001100111110010010000122122112221122122111222111111122111211212221221112122122211222221111221111111111111111111111111", "positions_angstrom": [[1.629, 2.793, 9.612], [1.65, 7.617, 10.332], [0.545, 3.571, 8.726], [8.913, 4.799, 14.841], [10.213, 4.385, 9.847], [7.61, 3.85, 12.579], [3.887, 3.724, 13.081], [4.433, 6.752, 5.139], [5.133, 9.379, 5.635], [0.546, 8.836, 9.983], [4.841, 5.504, 9.344], [9.878, 5.801, 10.484], [8.229, 10.377, 12.329], [8.955, 9.348, 6.776], [3.152, 9.805, 11.408], [5.259, 4.156, 5.195], [7.649, 7.095, 11.982], [6.971, 9.852, 11.399], [3.679, 6.413, 16.5], [8.982, 2.274, 14.069], [6.358, 6.099, 12.01], [8.358, 6.497, 8.029], [2.675, 1.059, 13.863], [5.079, 3.702, 11.956], [3.951, 1.552, 9.358], [4.256, 7.725, 7.576], [9.247, 6.729, 9.332], [8.796, 6.008, 11.62], [6.817, 6.023, 7.953], [4.258, 9.703, 10.195], [7.339, 8.319, 10.923], [5.771, 9.729, 12.453], [5.086, 0.352, 9.364], [9.848, 2.943, 7.752], [9.446, 10.3, 7.99], [1.28, 0.611, 14.46], [4.066, 5.213, 5.573], [2.345, 1.365, 9.613], [5.896, 3.523, 7.605], [5.955, 1.586, 5.68], [10.474, 4.151, 5.462], [6.244, 3.152, 6.059], [1.408, 8.662, 7.813], [2.59, 8.597, 5.572], [10.284, 9.016, 5.85], [8.441, 7.936, 7.349], [6.464, 4.485, 11.652], [1.434, 0.556, 8.535], [6.064, 0.06, 6.293], [7.864, 3.404, 5.873], [1.165, 8.214, 6.28], [2.559, 4.74, 5.125], [1.379, 4.453, 7.629], [10.278, 4.139, 12.686], [2.144, 0.502, 10.963], [1.242, 4.994, 6.077], [0.971, 6.608, 6.108], [2.551, 6.772, 9.256], [8.915, 3.786, 13.54], [0.478, 9.754, 8.618], [6.518, 0.355, 10.179], [6.87, 4.251, 10.046], [9.262, 3.897, 6.537], [3.867, 6.323, 8.366], [2.575, 8.309, 11.455], [5.434, 0.229, 7.793], [4.122, 8.143, 5.978], [0.765, 6.448, 11.085], [6.134, 4.733, 8.667], [9.126, 5.378, 7.179], [7.634, 10.082, 6.136], [3.843, 5.244, 7.172], [5.661, 0.368, 19.16], [5.525, 7.87, 21.709], [5.524, 10.593, 21.515], [2.956, 2.389, 18.408], [9.025, 7.87, 21.707], [7.277, 5.384, 23.47], [0.464, 3.863, 16.743], [7.424, 0.595, 17.292], [9.027, 10.593, 21.516], [0.274, 2.943, 23.52], [9.025, 4.091, 23.097], [7.824, 9.167, 16.909], [8.597, 5.352, 19.428], [3.774, 5.384, 23.47], [9.023, 2.619, 21.707], [0.755, 0.428, 16.417], [3.774, 8.192, 23.522], [7.274, 2.942, 23.525], [9.191, 0.293, 19.452], [1.36, 3.877, 18.528], [4.301, 8.332, 14.767], [9.026, 9.34, 23.099], [0.275, 8.192, 23.522], [0.276, 10.635, 23.472], [0.081, 1.496, 19.879], [2.116, 5.616, 19.3], [1.251, 7.184, 13.941], [9.884, 2.018, 16.649], [7.308, 6.785, 19.947], [8.792, 7.405, 17.49], [7.057, 9.258, 18.939], [0.274, 5.385, 23.47], [2.026, 4.09, 23.097], [5.172, 10.054, 14.284], [4.185, 6.369, 19.664], [1.11, 8.687, 16.465], [7.275, 10.633, 23.472], [4.504, 3.772, 14.563], [6.282, 1.231, 14.858], [9.027, 5.344, 21.513], [4.399, 9.181, 19.343], [2.026, 10.593, 21.515], [5.526, 5.344, 21.514], [5.526, 2.619, 21.71], [6.397, 6.224, 15.129], [5.526, 4.091, 23.097], [7.274, 6.755, 21.996], [5.86, 8.216, 17.02], [3.466, 3.915, 19.79], [1.988, 0.3, 18.073], [2.026, 2.618, 21.707], [0.107, 6.279, 19.795], [3.775, 2.943, 23.523], [3.775, 1.504, 21.998], [5.331, 4.561, 19.344], [7.276, 8.192, 23.524], [2.024, 5.344, 21.514], [2.025, 9.34, 23.098], [1.0, 6.08, 17.369], [3.384, 10.305, 12.956], [0.274, 6.754, 21.996], [5.526, 9.34, 23.099], [0.274, 1.504, 21.997], [2.025, 7.87, 21.706], [3.775, 10.634, 23.473], [3.756, 1.159, 19.9], [1.856, 2.31, 16.61], [2.342, 9.662, 19.617], [6.947, 3.287, 16.295], [7.274, 1.504, 21.998], [3.774, 6.755, 21.996], [5.726, 7.664, 18.968], [4.73, 1.209, 17.567], [2.891, 2.401, 12.99], [6.938, 9.196, 14.946], [9.108, 4.636, 17.579], [3.813, 0.981, 15.033], [8.104, 1.678, 15.726], [1.91, 6.962, 15.786], [8.334, 9.44, 13.826], [9.185, 10.14, 15.19], [7.218, 4.013, 19.717], [8.351, 7.771, 13.293], [5.054, 2.503, 15.985], [9.704, 9.918, 17.632], [7.331, 1.226, 19.91], [0.213, 9.226, 19.777], [7.58, 5.188, 16.334], [1.382, 4.795, 15.206], [2.137, 7.747, 18.926], [1.172, 5.345, 13.291], [2.966, 4.98, 12.653], [4.411, 3.644, 17.574], [5.091, 7.159, 15.786], [6.263, 5.759, 17.9], [0.161, 7.907, 18.202]]}, "run_times": ["melt and quench of 2 cells with the learned potential PET-MAD, 64 runs (168 atoms): 3,478 to 8,667 s each on 4 vCPUs (AMD EPYC).", "r²SCAN relaxation, 128 runs (168 atoms): 98 to 833 s each on 16 vCPUs (AMD EPYC, Intel Xeon).", "HSE06 single point, 4 runs (168 atoms): 520 to 907 s each on 16 vCPUs (AMD EPYC, Intel Xeon)."]}